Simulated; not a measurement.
{"material": "Fd-3m YRh₂(100) on Pnnm CuSe₂(010)", "family": "joints between two conductors", "design": {"substrate": "CuSe2", "film": "YRh2", "fit": 1}, "method": "One abrupt interface between two stoichiometric slabs in vacuum, at 0 K, with the film strained to the substrate. Indices are on the axes of each space group's standard setting. Each crystal was relaxed beforehand in r²SCAN+rVV10 in VASP. The learned potential PET-MAD ranked its faces and endings, and with D3 chose the arrangement, and but for magnetic metals and some other magnets set the film's thinning and inner displacements and each slab's far face, which DFT holds as they are. r²SCAN+rVV10 in our DFT code (PAW, 480 eV, dipole correction) relaxed up to 6 Å on each side of the interface, and the same atoms of each slab alone, for up to three pairs of endings. The values are those of the pair with the highest work of separation less the cost of its two cuts, which is the potential's less what the bare slabs gain in DFT.", "check_against_measurements": {"summary": "The works were compared with published values for 30 pairs. The 6 pairs of solid elements, whose values rest on estimated surface energies, were 0.27 J/m² off (root mean square), but the 24 of a metal on a carbide, nitride or boride, mostly measured as liquid drops and then raised by 28% (the median by which the solid metals' calculated surface energies exceed their liquids' measured surface tensions), were 1.3 J/m² too high on average, and their differences hardly beat predicting none (1.15 against 1.26 J/m²). The work functions of 41 faces, nearly all of elements, were 0.31 eV off, and 0.11 eV too low on average. Works between other compounds, and the distance, are unchecked. About a fifth of the library was added after this comparison: most of its magnets, ordered alloys and semimetals, every crystal of over 24 atoms, and those with Pr, Nd or a noble gas.", "properties": {"work of separation": {"bar": "missed, with an error in a change of 1.18 J/m², against a bar of 0.45 and 1.44 for predicting no change", "least_change_taken_as_resolved": "1.45 J/m²"}, "contact potential": {"bar": "missed, with an error in a change of 0.41 eV, against a bar of 0.30 and 0.82 for predicting no change", "least_change_taken_as_resolved": "0.45 eV"}}}, "warnings": ["Nothing tests how far the two crystals would react in time, or whether this interface could be grown. Other faces, endings or oxygen contents can give very different values."], "caution": "Some of these results are doubtful; see the notes after them.", "substrate": {"formula": "CuSe2", "space_group": "Pnnm", "lattice_lengths_A": [5.006, 6.195, 3.737], "face": "(010)", "cells_in_the_ending": 1, "outer_planes_before_relaxing": "Se, Cu at 0.7 Å, Se at 1.4 Å", "on_the_relaxed_bare_face": "each element's outermost atom lies at a depth of 0.0 Å for Se and 0.9 Å for Cu", "bare_work_function_eV": 5.24}, "film": {"formula": "YRh2", "space_group": "Fd-3m", "lattice_lengths_A": [7.482, 7.482, 7.482], "face": "(100)", "cells_in_the_ending": 1, "outer_planes_before_relaxing": "Y, Rh₂ at 0.9 Å, Y at 1.9 Å, Rh₂ at 2.8 Å", "on_the_relaxed_bare_face": "each element's outermost atom lies at a depth of 0.0 Å for Y and 0.9 Å for Rh", "note": "The lattice lengths are the unstrained crystal's, and the bare levels the strained film's.", "bare_work_function_eV": 3.18}, "fit": "4 cells of YRh₂(100) on 6 of CuSe₂(010), with [001] along [001], in 112.2 Å² and 156 atoms; the film is strained by +0.4% and −0.1% in the plane and −0.1% along its normal", "values": {"work_of_separation_J_per_m2": 3.59, "shortest_distance_across_A": 2.36, "contact_potential_eV": -2.07}, "standard_errors": {"work_of_separation_J_per_m2": 0.09, "contact_potential_eV": 0.3, "shortest_distance_across_A": 0.02}, "definitions": {"work_of_separation_J_per_m2": "The energy to part the interface into two relaxed slabs, with the film still strained.", "shortest_distance_across_A": "The shortest distance between an atom of the substrate and one of the film.", "contact_potential_eV": "The film's work function less the substrate's, on the bare faces that join.", "standard_errors": "Rough allowances for tied endings, a field in a slab, charge in r²SCAN's bands or a semimetal's gap on the k-mesh. They aren't statistical, and leave out the method's own error."}, "search": ["the learned potential PET-MAD, with D3's dispersion, relaxed 32 placings of 3 pairs of endings, and has a work of separation of 3.39 J/m² for this one", "CuSe₂ ends, before relaxing and in one cell of its face, in Se, Cu at 0.7 Å, Se at 1.4 Å", "YRh₂ ends, before relaxing and in one cell of its face, in Y, Rh₂ at 0.9 Å, Y at 1.9 Å, Rh₂ at 2.8 Å"], "other_endings": ["in the same DFT with YRh₂ ending in Rh, Y at 0.9 Å, Rh₂ at 1.9 Å, Y at 2.8 Å (the cut goes through a plane of Rh₂, and leaves it partly filled, with Rh), which ranks 0.32 J/m² behind: contact potential −1.46 eV and work of separation 3.42 J/m², with a bare work function of 3.78 eV for YRh₂ and Rh–Se nearest across (its joined cell's furthest atom, of Se, moved 3.27 Å; less sure, for a rearranged joined cell, a rearranged bare slab, the start of a reaction or of mixing and a slab that may have changed form)", "in the same DFT with YRh₂ ending in Rh₂, Y at 0.9 Å, Rh₂ at 1.9 Å, Y at 2.8 Å, which ranks 1.08 J/m² behind: contact potential −0.92 eV and work of separation 2.51 J/m², with a bare work function of 4.33 eV for YRh₂ and Rh–Se nearest across (its joined cell's furthest atom, of Se, moved 2.27 Å; less sure, for a rearranged joined cell and the start of a reaction or of mixing)", "another pair of endings ties with the first, in this ranking or in the potential's alone, so its values could have come first"], "bonding": "shortest distance across 2.36 Å (Rh–Se, the film's atom first); contacts within 1.17 times their covalent radii and 0.7 Å of both atoms' shortest: Rh–Se 12.5 per nm² at 2.36–3.01 Å, Y–Se 24.1 per nm² at 2.67–3.17 Å, Y–Cu 4.5 per nm² at 3.06–3.48 Å", "structure": {"cell_A": [[7.474, 0.0, 0.0], [0.0, 15.018, 0.0], [0.0, 0.0, 38.4]], "symbols": "Se Cu Se Se Cu Se Se Cu Se Se Cu Se Se Cu Se Se Cu Se Se Cu Se Se Cu Se Se Cu Se Se Cu Se Se Cu Se Se Cu Se Se Cu Se Se Cu Se Se Cu Se Se Cu Se Se Cu Se Se Cu Se Se Cu Se Se Cu Se Se Cu Se Se Cu Se Se Cu Se Se Cu Se Rh Rh Y Rh Rh Y Rh Rh Y Rh Rh Y Rh Rh Y Rh Rh Y Rh Rh Y Rh Rh Y Rh Rh Y Rh Rh Y Rh Rh Y Rh Rh Y Rh Rh Y Rh Rh Y Rh Rh Y Rh Rh Y Rh Rh Y Rh Rh Y Rh Rh Y Rh Rh Y Rh Rh Y Rh Rh Y Rh Rh Y Rh Rh Y Rh Rh Y Rh Rh Y Rh Rh Y Rh Rh Y", "substrate_atoms": 72, "positions_from_the_learned_potential_A": [[7.47, 3.91, 6.94], [1.86, 2.55, 7.85], [7.47, 0.89, 8.21], [1.86, 3.47, 10.13], [7.47, 0.02, 10.76], [1.86, 1.56, 11.49], [7.36, 4.09, 13.17], [1.91, 2.58, 13.9], [0.13, 0.97, 14.52], [1.88, 3.52, 16.25], [0.5, 14.75, 16.47], [1.07, 1.21, 18.39], [7.47, 8.92, 6.94], [1.86, 7.56, 7.85], [7.47, 5.89, 8.21], [1.86, 8.47, 10.13], [7.47, 5.03, 10.76], [1.86, 6.57, 11.49], [7.42, 9.1, 13.24], [1.76, 7.5, 13.85], [7.35, 5.94, 14.63], [1.44, 8.13, 16.4], [7.23, 4.48, 16.52], [2.44, 5.69, 18.81], [7.47, 13.93, 6.94], [1.86, 12.56, 7.85], [7.47, 10.9, 8.21], [1.86, 13.48, 10.13], [7.47, 10.03, 10.76], [1.86, 11.57, 11.49], [0.07, 14.07, 13.17], [1.88, 12.5, 14.03], [7.38, 10.95, 14.72], [2.18, 13.11, 16.47], [7.23, 9.82, 16.84], [0.39, 11.34, 18.7], [3.73, 3.91, 6.94], [5.6, 2.55, 7.85], [3.73, 0.89, 8.21], [5.6, 3.47, 10.13], [3.73, 0.02, 10.76], [5.6, 1.56, 11.49], [3.72, 4.1, 13.13], [5.56, 2.46, 13.88], [3.76, 0.89, 14.59], [5.48, 2.86, 16.35], [3.99, 14.58, 16.55], [4.42, 0.34, 18.87], [3.73, 8.92, 6.94], [5.6, 7.56, 7.85], [3.73, 5.89, 8.21], [5.6, 8.47, 10.13], [3.73, 5.03, 10.76], [5.6, 6.57, 11.49], [3.78, 9.1, 13.33], [5.62, 7.49, 13.78], [3.75, 6.08, 14.52], [5.27, 8.63, 17.7], [3.94, 4.71, 16.35], [5.74, 4.98, 18.45], [3.73, 13.93, 6.94], [5.6, 12.56, 7.85], [3.73, 10.9, 8.21], [5.6, 13.48, 10.13], [3.73, 10.03, 10.76], [5.6, 11.57, 11.49], [3.78, 14.04, 13.17], [5.64, 12.56, 14.01], [3.74, 11.01, 14.77], [6.02, 13.4, 16.52], [3.86, 8.68, 15.75], [4.15, 11.53, 19.42], [6.19, 0.26, 31.46], [0.65, 13.36, 31.46], [3.41, 14.32, 30.85], [6.2, 13.36, 29.74], [0.63, 0.26, 29.73], [5.28, 1.18, 28.86], [6.24, 11.48, 27.91], [4.33, 13.4, 27.9], [7.15, 14.32, 26.99], [6.22, 2.12, 26.02], [4.35, 0.25, 26.02], [5.28, 12.45, 25.09], [6.23, 0.26, 24.18], [0.66, 13.38, 24.15], [3.39, 14.35, 23.23], [6.29, 13.4, 22.38], [0.63, 0.18, 22.25], [5.27, 1.35, 21.39], [6.29, 11.57, 20.57], [4.41, 13.58, 20.65], [6.95, 14.04, 19.13], [6.19, 7.77, 31.46], [0.65, 5.85, 31.46], [3.41, 6.81, 30.85], [6.2, 5.85, 29.74], [0.63, 7.77, 29.73], [5.28, 8.69, 28.86], [6.24, 3.97, 27.91], [4.33, 5.89, 27.9], [7.15, 6.82, 26.99], [6.22, 9.63, 26.02], [4.35, 7.76, 26.02], [5.28, 4.94, 25.09], [6.2, 7.77, 24.13], [0.62, 5.89, 24.18], [3.44, 6.85, 23.18], [6.2, 5.92, 22.29], [0.55, 7.73, 22.23], [5.13, 8.82, 20.95], [6.24, 4.0, 20.55], [4.39, 5.91, 20.42], [0.02, 7.19, 18.66], [2.46, 4.02, 31.46], [4.38, 2.1, 31.46], [7.15, 3.06, 30.85], [2.46, 2.1, 29.74], [4.36, 4.02, 29.73], [1.55, 4.94, 28.86], [2.5, 0.22, 27.91], [0.6, 2.14, 27.9], [3.42, 3.06, 26.99], [2.48, 5.88, 26.02], [0.61, 4.0, 26.02], [1.55, 1.19, 25.09], [2.47, 4.01, 24.15], [4.35, 2.13, 24.15], [7.16, 3.08, 23.35], [2.44, 2.12, 22.28], [4.33, 4.04, 22.31], [1.48, 4.85, 21.32], [2.36, 0.26, 20.31], [0.5, 2.14, 20.54], [3.4, 2.95, 18.52], [2.46, 11.53, 31.46], [4.38, 9.61, 31.46], [7.15, 10.57, 30.85], [2.46, 9.61, 29.74], [4.36, 11.53, 29.73], [1.55, 12.44, 28.86], [2.5, 7.73, 27.91], [0.6, 9.65, 27.9], [3.42, 10.57, 26.99], [2.48, 13.39, 26.02], [0.61, 11.51, 26.02], [1.55, 8.7, 25.09], [2.45, 11.48, 24.15], [4.34, 9.61, 24.13], [7.14, 10.54, 23.17], [2.48, 9.57, 22.24], [4.37, 11.53, 22.38], [1.78, 12.3, 21.14], [2.39, 7.65, 20.47], [0.58, 9.56, 20.46], [2.64, 9.63, 18.33]], "relaxed_positions_A": [[7.47, 3.91, 6.94], [1.86, 2.55, 7.85], [7.47, 0.89, 8.21], [1.86, 3.47, 10.13], [7.47, 0.02, 10.76], [1.86, 1.56, 11.49], [7.48, 4.13, 13.4], [1.93, 2.6, 14.11], [0.12, 0.99, 14.68], [1.57, 3.5, 16.51], [0.38, 14.71, 16.64], [0.92, 1.04, 18.57], [7.47, 8.92, 6.94], [1.86, 7.56, 7.85], [7.47, 5.89, 8.21], [1.86, 8.47, 10.13], [7.47, 5.03, 10.76], [1.86, 6.57, 11.49], [7.47, 9.02, 13.3], [1.78, 7.43, 13.82], [7.33, 6.04, 14.87], [2.2, 9.25, 16.87], [6.95, 4.77, 16.9], [2.59, 5.71, 18.82], [7.47, 13.93, 6.94], [1.86, 12.56, 7.85], [7.47, 10.9, 8.21], [1.86, 13.48, 10.13], [7.47, 10.03, 10.76], [1.86, 11.57, 11.49], [0.07, 14.11, 13.24], [1.91, 12.61, 14.02], [7.46, 11.03, 14.57], [2.14, 13.12, 16.51], [7.41, 10.2, 16.75], [0.31, 11.19, 19.0], [3.73, 3.91, 6.94], [5.6, 2.55, 7.85], [3.73, 0.89, 8.21], [5.6, 3.47, 10.13], [3.73, 0.02, 10.76], [5.6, 1.56, 11.49], [3.83, 3.99, 13.34], [5.71, 2.48, 13.93], [3.88, 0.98, 14.74], [5.42, 2.91, 16.99], [4.01, 14.56, 16.62], [4.16, 0.1, 19.01], [3.73, 8.92, 6.94], [5.6, 7.56, 7.85], [3.73, 5.89, 8.21], [5.6, 8.47, 10.13], [3.73, 5.03, 10.76], [5.6, 6.57, 11.49], [3.8, 9.1, 13.45], [5.62, 7.46, 13.8], [3.68, 6.16, 14.67], [5.63, 8.76, 17.53], [3.77, 4.15, 15.9], [6.38, 5.54, 19.18], [3.73, 13.93, 6.94], [5.6, 12.56, 7.85], [3.73, 10.9, 8.21], [5.6, 13.48, 10.13], [3.73, 10.03, 10.76], [5.6, 11.57, 11.49], [3.79, 14.18, 13.24], [5.69, 12.63, 13.76], [3.88, 11.22, 14.57], [5.98, 13.21, 16.71], [4.16, 8.35, 15.74], [3.65, 10.31, 20.34], [5.98, 0.01, 31.61], [0.43, 13.11, 31.61], [3.2, 14.07, 31.0], [5.98, 13.11, 29.89], [0.41, 0.01, 29.89], [5.07, 0.92, 29.01], [6.02, 11.23, 28.06], [4.12, 13.15, 28.06], [6.94, 14.07, 27.14], [6.0, 1.87, 26.18], [4.13, -0.01, 26.18], [5.06, 12.19, 25.24], [5.99, -0.01, 24.31], [0.41, 13.11, 24.31], [3.18, 14.07, 23.39], [6.06, 13.12, 22.49], [0.38, -0.06, 22.46], [5.02, 1.01, 21.56], [5.95, 11.27, 20.6], [4.17, 13.25, 20.7], [6.75, 13.87, 19.38], [5.98, 7.52, 31.61], [0.43, 5.6, 31.61], [3.2, 6.56, 31.0], [5.98, 5.6, 29.89], [0.41, 7.52, 29.89], [5.07, 8.43, 29.01], [6.02, 3.72, 28.06], [4.12, 5.64, 28.06], [6.94, 6.56, 27.14], [6.0, 9.38, 26.18], [4.13, 7.5, 26.18], [5.06, 4.68, 25.24], [5.98, 7.51, 24.31], [0.43, 5.63, 24.34], [3.3, 6.63, 23.24], [6.01, 5.58, 22.54], [0.39, 7.5, 22.54], [5.45, 8.08, 20.62], [6.08, 3.68, 20.73], [4.24, 5.53, 20.59], [0.64, 7.65, 18.32], [2.24, 3.76, 31.61], [4.17, 1.84, 31.61], [6.93, 2.8, 31.0], [2.24, 1.84, 29.89], [4.15, 3.76, 29.89], [1.33, 4.68, 29.01], [2.29, -0.04, 28.06], [0.38, 1.88, 28.06], [3.2, 2.8, 27.14], [2.26, 5.62, 26.18], [0.39, 3.75, 26.18], [1.33, 0.93, 25.24], [2.24, 3.78, 24.25], [4.11, 1.86, 24.29], [6.97, 2.86, 23.44], [2.19, 1.87, 22.43], [4.09, 3.7, 22.42], [1.16, 4.87, 21.22], [2.16, -0.01, 20.5], [0.23, 1.8, 20.7], [3.22, 2.88, 18.65], [2.24, 11.27, 31.61], [4.17, 9.35, 31.61], [6.93, 10.31, 31.0], [2.24, 9.35, 29.89], [4.15, 11.27, 29.89], [1.33, 12.19, 29.01], [2.29, 7.47, 28.06], [0.38, 9.39, 28.06], [3.2, 10.31, 27.14], [2.26, 13.13, 26.18], [0.39, 11.25, 26.18], [1.33, 8.44, 25.24], [2.23, 11.25, 24.35], [4.12, 9.4, 24.37], [6.85, 10.23, 23.22], [2.32, 9.35, 22.46], [4.11, 11.33, 22.53], [1.52, 12.17, 21.36], [2.28, 7.41, 20.72], [0.46, 9.35, 20.64], [4.06, 11.3, 17.59]], "largest_force_eV_per_A": 0.06}, "notes_on_the_results": {"warnings": ["The joined cell has rearranged, moving an atom of Se in CuSe₂ by 3.5 Å and an atom of Y in YRh₂ by 2.4 Å, and another search could end elsewhere.", "The crystals have begun to react or mix, and the values include that. These atoms have lost at least half of their shortest bonds to their own crystal, and are bonded to the other: 2 Se of CuSe₂ (from Se to Rh), 3 Se of CuSe₂ (from Cu to Y), 4 Se of CuSe₂ (from Cu to Rh) and 2 Y of YRh₂ (from Rh to Se).", "In the joined cell, through much of the slab of CuSe₂, some distances between neighbours have changed by about 0.5 Å beyond any strain, so it may no longer have the structure that is named."]}, "run_times": ["structure search with the learned potential PET-MAD and D3 (156 atoms): 437 s on 16 vCPUs (AMD EPYC).", "r²SCAN+rVV10 relaxation of a slab in our DFT code, 7 runs (72 to 156 atoms): 77 to 2,232 s each on 16 vCPUs (AMD EPYC).", "r²SCAN+rVV10 single point of a slab in our DFT code, 7 runs (72 to 156 atoms): 85 to 408 s each on 16 vCPUs (AMD EPYC, Intel Xeon)."]}